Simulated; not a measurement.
{"formula": "ZrNi4Au", "space_group": "F-43m", "property": "relaxed structure and formation energy", "method": {"name": "r²SCAN", "program": "dft", "known_error": "On magnetic metals in our tests, it missed measured formation enthalpies by 0.08 eV per atom and volumes by 2% on average. Its competing phases and elements may have used one too. Put on one zero, their energies agreed within 0.13 meV per atom in nine of ten, but about one magnetic run in fifty ended in another state."}, "notes": ["A learned potential took the relaxation's first steps, and DFT finished it. No distortion of lower symmetry was looked for, except any that an order of spins or orbitals brings, so the crystal may be unstable against one.", "The values with spin–orbit coupling rest on a further run, with no atom moved and the spins started along c. All the others leave it out.", "The hull is built from a list of measured and predicted phases of these elements, in the same method. Most of those were relaxed by a learned potential and then loosely by DFT, which in a few left the potential's cell as it was.", "In our tests the cohesive energies of 22 transition metals missed by 0.4 eV per atom on average, and a compound carries its elements' errors in proportion.", "The states at the Fermi level are averaged over about 0.1 eV.", "The formation energy is relative to ω-Zr (lower in r²SCAN than its usual form), ferromagnetic fcc Ni and fcc Au.", "Our list of phases has no other structure of this formula, so none was compared."], "caution": "Some of these results are doubtful; see the notes after them.", "structure": {"cell": {"a": 6.779}, "sites": [["Zr", "4a", 0, 0, 0], ["Ni", "16e", 0.6244, 0.6244, 0.6244], ["Au", "4c", 0.25, 0.25, 0.25]], "relaxed_in": "r²SCAN", "before_relaxation": {"source": "a calculated one, made by putting other elements into a structure from the Materials Project or the Crystallography Open Database and relaxing it with the learned potential PET-OMat", "space_group": "F-43m", "cell": {"a": 6.826}, "sites": [["Zr", "4a", 0, 0, 0], ["Ni", "16e", 0.6245, 0.6245, 0.6245], ["Au", "4c", 0.25, 0.25, 0.25]]}}, "values": {"formation_energy_eV_per_atom": -0.429, "energy_above_hull_meV_per_atom": 0, "cohesive_energy_eV_per_atom": 5.05, "band_gap_eV": 0.0, "states_at_fermi_level_per_eV_per_atom": 0.46, "unenhanced_sommerfeld_coefficient_mJ_per_K2_per_mol_of_atoms": 1.09, "density_g_per_cm3": 11.15, "volume_Å3_per_atom": 12.98, "magnetic_order": "ferromagnetic", "kind_of_order_is_decided_in_this_method": false, "net_moment_μB_per_formula_unit": 0.62, "formation_energy_with_spin_orbit_eV_per_atom": -0.439, "band_gap_with_spin_orbit_eV": 0.0, "states_at_fermi_level_with_spin_orbit_per_eV_per_atom": 0.48, "dimensions_of_bonding": 3, "is_polar": false, "nearest_neighbours_Å": {"Ni–Ni": 2.39, "Ni–Au": 2.81, "Zr–Ni": 2.81}, "neighbours": {"Zr": "12 Ni at 2.81 Å and 4 Au at 2.94 Å", "Ni": "6 Ni (3 at 2.39 and 3 at 2.41 Å), 3 Au at 2.81 Å and 3 Zr at 2.81 Å [icosahedron]", "Au": "12 Ni at 2.81 Å and 4 Zr at 2.94 Å"}, "lowest_mixture_of_other_formulas": [{"formula": "ZrNi5", "space_group": "F-43m", "share_of_atoms": 0.75, "formation_energy_eV_per_atom": -0.302, "structure_is_from": "the Materials Project"}, {"formula": "ZrAu4", "space_group": "Pnma", "share_of_atoms": 0.208, "formation_energy_eV_per_atom": -0.464, "structure_is_from": "the Materials Project"}, {"formula": "Ni", "share_of_atoms": 0.042}], "energy_above_that_mixture_meV_per_atom": -106}, "notes_on_the_results": {"notes": ["The relaxed crystal is itself among the listed phases, one from Alexandria.", "The magnetic order is undecided, since the lowest states are too close to rank with confidence. DFT often gives a metal weak moments that the real one lacks, so this one's may not be real."]}, "run_times": {"relaxation_and_ground_state": ["The learned potential PET-OMat, first guess at the structure, which DFT may not use (6 atoms): 9 s on 4 vCPUs (AMD EPYC).", "r²SCAN single point, 12 runs: from 6 s (6 atoms, 5×5×5 k-mesh, spin-polarised) to 43 s (12 atoms, 216 k-points, spin-polarised, light settings) on 4 vCPUs (AMD EPYC), summing to 3.9 min.", "r²SCAN relaxation (6 atoms, 8×8×8 k-mesh, spin-polarised, 4 steps): 19 s on 4 vCPUs (AMD EPYC).", "r²SCAN single point with band energies (6 atoms, 11×11×11 k-mesh, bands at 108 k-points, spin-polarised): 30 s on 4 vCPUs (AMD EPYC).", "r²SCAN single point with density of states (6 atoms, 6×6×6 k-mesh, 12×12×12 k-mesh for the density of states, spin-polarised): 18 s on 4 vCPUs (AMD EPYC).", "r²SCAN+SOC single point with density of states (6 atoms, 6×6×6 k-mesh, 12×12×12 k-mesh for the density of states): 1.8 min on 16 vCPUs (AMD EPYC).", "Together these used 49 vCPU-minutes."]}}